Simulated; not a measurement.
{"formula": "AgAlSe2", "space_group": "P-4m2", "property": "orbital make-up of the electronic states", "method": {"name": "r²SCAN+rVV10, with Löwdin's projections of the states", "program": "our DFT code", "known_error": "In our tests on 61 crystals, our DFT code and VASP agreed within 0.05 eV on a centre and 1 point on a share nine times in ten, but another choice of orbitals often changes a share by 10 to 60% of itself, and typically moves a centre by 0.1 eV, or by 0.3 for an early metal's d and 0.7 for a metal's p."}, "notes": ["Our DFT code projects the states on free atoms' orbitals, made orthogonal by Löwdin's method, and our own script averages over energy, so counts and shares are approximate.", "A shell's centre is the mean energy of the middle 80% of its filled states, over all its element's atoms, and its marks are the means around their 10% and 90% points. Its count includes its share of the bonds, so a formally empty shell has one too.", "Energies are from the valence-band top, and states are counted down to −12 eV, or −17 for Al 3p and Se 4p. A shell may have gaps between its marks, so its centre is a mean and needn't be a level. Weight in a distant band can pull a mark far out, and the centre too.", "The shares of the highest filled and the lowest empty state are means over any states that are degenerate with them. Those within 0.3 eV can differ, since a flatter band nearby can outweigh that state.", "These states are calculated without spin–orbit coupling, which would split Se 4p.", "The remaining notes are on the crystal's structure and ground state.", "r²SCAN+rVV10 puts Cu's and Ag's filled d levels too high, so such a compound's gap is typically 0.6 to 1.1 eV too narrow, and can close."], "caution": "Some of these results are doubtful; see the notes after them.", "values": {"filled_shells": {"Ag 4d": {"electrons_per_atom": 9.9, "centre_eV": -3.3, "lower_mark_eV": -4.3, "upper_mark_eV": -1.5}, "Al 3p": {"electrons_per_atom": 1.6, "centre_eV": null, "lower_mark_eV": null, "upper_mark_eV": -2.1}, "Se 4p": {"electrons_per_atom": 4.7, "centre_eV": -3.13, "lower_mark_eV": -5.5, "upper_mark_eV": -0.6}}, "shares_within_0.3_eV_of_the_valence_band_top_percent": {"Se 4p": 75, "Ag 4d": 22, "Al 3p": 1, "the rest": 2}, "shares_within_0.3_eV_of_the_conduction_band_bottom_percent": {"Se 4p": 8, "Ag 4d": 1, "Al 3p": 1, "the rest": 90}, "shares_of_the_highest_filled_state_percent": {"Se 4p": 76, "Ag 4d": 22, "Al 3p": 1, "the rest": 2}, "shares_of_the_lowest_empty_state_percent": {"Se 4p": 2, "Ag 4d": 1, "the rest": 97}}, "structure": {"cell": {"a": 3.921, "c": 6.309}, "sites": [["Ag", "1a", 0, 0, 0], ["Al", "1c", 0.5, 0.5, 0.5], ["Se", "2g", 0, 0.5, 0.2788]], "relaxed_in": "r²SCAN+rVV10", "starting_structure": "a calculated one from the Alexandria database"}, "ground_state": {"method": "r²SCAN+rVV10", "program": "our DFT code", "energy_above_hull_meV_per_atom": 36, "magnetic_order": "none"}, "notes_on_the_results": {"notes": ["Part of Al 3p lies far down, among the s bands, which pull its lower mark down to −13.4 eV, and can pull its centre too, which comes out at −6.32 eV, so neither is given as a value.", "At the conduction-band bottom the band is so light that few k-points lie near it, so the shares within 0.3 eV of it may be off by 10 points.", "The rest of the states lies in shells that aren't named, such as most elements' outer s, or in no orbital, as between the atoms. At the conduction-band bottom it is so large that the named shells are a poor description. Most metals' empty p shells aren't projected on, so their neighbours' counts and shares take in part of that weight.", "The remaining notes are on the crystal's structure and ground state.", "The crystal lies 36 meV per atom above another structure of this formula, a measured one (COD 1509160) in space group I-42d."]}, "run_times": {"this_property": ["Our DFT code, r²SCAN+rVV10 single point with density of states (4 atoms, 196 k-points, 1,764-point k-mesh for the density of states): 17 s on 4 vCPUs (AMD EPYC)."]}}